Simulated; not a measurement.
{"formula": "Co2SbP", "space_group": "Pmmn", "property": "band gap", "method": {"name": "HSE06, without phonons or spin–orbit coupling", "program": "dft", "known_error": "In our tests HSE06 closed several narrow gaps, of up to 0.3 eV, and an optical one of 0.75 eV. A zero can also be false where the real crystal has a lower symmetry."}, "notes": ["The remaining notes are on the crystal's structure and ground state.", "r²SCAN puts the magnetic metals Cr, Fe and Co too low in energy beside many of their compounds, so one that has been made can seem unstable, most of all where that element is among its competing phases."], "structure": {"origin_choice": 2, "cell": {"a": 3.575, "b": 5.102, "c": 6.125}, "sites": [["Co", "4e", 0.25, 0.0082, 0.2012], ["Sb", "2a", 0.25, 0.25, 0.5849], ["P", "2b", 0.25, 0.75, 0.912]], "relaxed_in": "r²SCAN", "starting_structure": "a calculated one from the Open Quantum Materials Database"}, "values": {"band_gap_eV": 0.0, "band_gap_with_spin_orbit_eV": null}, "ground_state": {"method": "r²SCAN", "program": "dft", "energy_above_hull_meV_per_atom": 120, "band_gap_eV": 0.0, "band_gap_with_spin_orbit_eV": 0.0, "magnetic_order": "none"}, "notes_on_the_results": {"notes": ["HSE06 with spin–orbit coupling wasn't run, since so plain a metal would have no gap with it either."]}, "run_times": {"this_property": ["HSE06 single point with band energies (8 atoms, 180 k-points, bands at 14 k-points): 29 s on 16 vCPUs (AMD EPYC)."]}}